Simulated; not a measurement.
{"formula": "HfNb4In", "space_group": "Cmmm", "property": "optical response and colour of a metal", "method": {"name": "r²SCAN", "program": "dft", "known_error": "In our tests on 21 metals, its reflectance near 633 nm missed the measured one by 4 percentage points in the median, but by 19 to 28 in copper, TiN and AuAl₂, and in an earlier test by 38 in VN."}, "notes": ["The spectrum is that of independent particles, without local fields or spin–orbit coupling. The free electrons' damping isn't calculated, but taken as 0.1 eV. The transitions between bands are smeared by 0.1 eV, and their lifetimes, which would smooth peaks and dips, are left out.", "A reflectance is a flat surface's at normal incidence, and the colour is that of its mirror reflection in daylight. They and ε are means over polarisations. The film is free-standing and has that mean ε, and the sunlight is AM1.5G. The sphere is far smaller than the wavelength, and a value for a range is a mean over photon energy. The dip is the lowest clear local minimum from 390 to 750 nm, and its place is only rough.", "The lowest plasmon is taken as the first energy at which ε₁ rises through zero with an ε₂ under 2, or under 5 if that zero is sharp. The strongest peak of energy loss can lie far higher. Over 8 eV ε₁ often grazes zero, so the plasmon can be many eV wide, and another zero could have counted. Its energy hasn't been tested against measurement."], "values": {"unscreened_plasma_energy_of_free_electrons_eV": 3.73, "least_unscreened_plasma_energy_over_polarisations_eV": 3.49, "polarisation_of_plasmon_and_onset": "along c", "lowest_plasmon_eV": 18.93, "interband_onset_eV": null, "reflectance_percent": {"450 nm": 48, "550 nm": 57, "633 nm": 60, "650 nm": 60}, "permittivity_at_633_nm": {"ε1": -4.3, "ε2": 24}, "dip_in_reflectance": {"wavelength_nm": 430, "reflectance_percent": 48}, "interband_ε2": {"0.5 eV": 85, "0.75 eV": 70, "1 eV": 55, "1.25 eV": 45, "1.5 eV": 33, "2 eV": 23, "3 eV": 16, "5 eV": 11}, "plasmonic_quality_−ε1/ε2_at_633_nm": 0.18, "colour_CIELAB": {"L*": 80, "a*": 0, "b*": 8, "C*": 8}, "sunlight_absorbed_by_an_opaque_piece_percent": 38, "daylight_through_a_10_nm_film_percent": 21, "width_of_hyperbolic_range_eV": 0.0, "absorption_of_a_small_sphere_in_water_um2_per_um3": {"400 to 700 nm": 14, "700 to 1350 nm": 3.9}, "mean_interband_ε2_from_800_to_2500_nm": 56}, "structure": {"cell": {"a": 4.892, "b": 9.973, "c": 4.798}, "sites": [["Hf", "2a", 0, 0, 0], ["Nb", "4i", 0, 0.3111, 0], ["Nb", "4j", 0, 0.1789, 0.5], ["In", "2c", 0.5, 0, 0.5]], "relaxed_in": "r²SCAN", "starting_structure": "a calculated one from the Alexandria database"}, "ground_state": {"method": "r²SCAN", "program": "dft", "energy_above_hull_meV_per_atom": 91, "magnetic_order": "none"}, "notes_on_the_results": {"notes": ["The free electrons' plasma energy is 3.73 eV (3.7 along a, 3.5 along b and 4.0 along c). The plasmon is given for light polarised along c, where the crystal conducts best. That polarisation's ε₁ first rises through zero at 2.92 eV, but with an ε₂ of 16 that is too damped to count as a plasmon. The lowest zero that is sharp, or has little loss, is the plasmon at 18.93 eV.", "For light polarised along c, the ε₂ of the transitions between bands is already over 1 at 0.3 eV, the lowest energy that is looked at, so no onset is given. A clear window, in which it stays under 1 just above the plasmon, is looked for only where the plasmon lies under 5 eV.", "At 633 nm, depending on the polarisation, it reflects 59% along a, 59% along b and 62% along c, a contrast of 4 points by the unrounded values.", "The absorption of a small sphere of it in water has no strong, clear peak between 0.5 and 5 eV, but rises to 46 μm² per μm³ by 5 eV. The sphere's plasmon needs ε₁ near −3.5 and a small ε₂.", "From 3.40 eV to 4.13 eV, ε₁ is negative for one polarisation and positive for another, and that is the widest of several such stretches. But to count as hyperbolic it has to be larger in size than ε₂ in both, and no such range is 0.05 eV wide. Within that stretch it comes nearest at 3.94 eV, where ε is −1.1 + 17i along a, 0.51 + 17i along b and 1.6 + 21i along c."]}, "run_times": {"this_property": ["r²SCAN single point with independent-particle optics (6 atoms, 640 k-points, 320-point k-mesh for the optics, 107 bands, k·p interpolation between the k-points): 1.8 min on 4 vCPUs (Intel Xeon)."]}}